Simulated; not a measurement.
{"formula": "Zr2CrRh", "space_group": "P4/mmm", "property": "Bader charges", "method": {"name": "r²SCAN, with Bader's analysis of the density", "program": "our DFT code", "known_error": "In our tests on over 100 crystals, our DFT code's and VASP's mean charges of an element differed by 0.01 e in the median, and by about 0.3 e at most, in perchlorates, where our DFT code's match a calculation with all the electrons."}, "notes": ["A Bader charge is not an oxidation state: in a salt it's usually smaller, and in an alloy it also counts how the atoms share the space.", "Our own script averages the atoms' charges, and gives any maximum of the density on a bond between two like atoms of a non-metal or metalloid to those atoms.", "Electrons between the atoms, as in an electride, count as an atom's unless the density has a maximum there.", "The remaining notes are on the crystal's structure and ground state.", "r²SCAN puts the magnetic metals Cr, Fe and Co too low in energy beside many of their compounds, so one that has been made can seem unstable, most of all where that element is among its competing phases.", "r²SCAN can give a metal moments that are too large, or that the real one lacks, and can choose the wrong order."], "structure": {"cell": {"a": 3.261, "c": 6.594}, "sites": [["Zr", "2g", 0, 0, 0.2506], ["Cr", "1c", 0.5, 0.5, 0], ["Rh", "1d", 0.5, 0.5, 0.5]], "relaxed_in": "r²SCAN", "starting_structure": "a calculated one from the Alexandria database"}, "values": {"mean_charges_e": {"Zr": 1.23, "Cr": -0.84, "Rh": -1.62}, "mean_basin_volumes_Å3": {"Zr": 14.8, "Cr": 18.4, "Rh": 22.0}}, "ground_state": {"method": "r²SCAN", "program": "our DFT code", "energy_above_hull_meV_per_atom": 86, "magnetic_order": "antiferromagnetic"}, "run_times": {"this_property": ["Our DFT code, r²SCAN single point with Bader charges (8 atoms, 1,536 k-points, spin-polarised): 28 s on 16 vCPUs (Intel Xeon)."]}}